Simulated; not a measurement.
{"property": "how strain changes a point defect's energies", "host": "rock-salt TiN", "formula": "TiN", "defect": "Rh on a site of Ti", "symbol": "Rh_Ti", "method": "Plane-wave PAW DFT, in a supercell of 128 sites with 6×6×6 k-points, Methfessel–Paxton smearing of 0.2 eV and the defect's own symmetry, at 0 K and without vibrations, dispersion or spin–orbit coupling. It started on that site and was rattled and relaxed, and no other site was searched. PBEsol relaxed the atoms to 0.005 eV/Å without strain, and to 0.01 at each strain of the series. r²SCAN and RPBE each moved the atoms again, without strain. Each method has its own lattice and elastic constants, and its cutoff's middle is 510 eV in PBEsol, 570 eV in r²SCAN and 510 eV in RPBE. Each relaxed cell was searched for lower electronic states of that symmetry. A strained one starts from the unstrained structure and magnetic order, so another form may come lower under strain. Dipoles come from the stress less the perfect supercell's, averaged over the defect's own symmetry.", "known_error": "On about 4×4×4 k-points the main method (PBEsol, or RPBE in Fe, Co and Ni) missed 63 measured volumes of solutes and vacancies in elemental metals by just over 25% of their mean size on average, with every clear sign right, which narrowly fails a mark that was set beforehand. It was worst in iron and for both vacancies that were checked, whose contractions came out about twice the measured ones. No compound was checked. The series' departures from straight lines depend on the k-mesh, and are unsure.", "definitions": "Strain and stress are positive in tension. The conventional cell's a lies along x and its b in the plane of x and y, and tensors are listed as xx, yy, zz, yz, xz and xy. The elastic dipole is minus the formation energy's slope in the strain, with the atoms' chemical potentials fixed. The relaxation volume is that energy's slope in the pressure, where 1 Å³ is 6.24 meV/GPa. It's the crystal's change of volume at a fixed number of sites. An atom's listed neighbours are only its nearest, and may leave out bonds that are over about a tenth longer. Under biaxial strain the crystal is a film on the named plane with a free face, and under uniaxial stress a bar along the named direction with free sides, both by linear elasticity.", "notes": [], "host_crystal": {"space_group": "Fm-3m", "a_b_c_Å": {"PBEsol": [4.204, 4.204, 4.204], "r²SCAN": [4.232, 4.232, 4.232], "RPBE": [4.274, 4.274, 4.274]}, "volume_per_atom_Å3": {"PBEsol": 9.29, "r²SCAN": 9.47, "RPBE": 9.76}, "bulk_modulus_GPa": {"PBEsol": 301, "r²SCAN": 296, "RPBE": 262}, "elastic_constants_in_PBEsol_GPa": {"C11": 644, "C12": 129, "C44": 173}}, "structure_in_PBEsol": {"point_group_within_0.04_Å": "m-3m", "in_words": "One Rh has 6 N at 2.13 Å, and lies on a site of Ti, which in the perfect crystal has 6 neighbours at a mean 2.10 Å.", "nearest_atoms_Å": ["Rh 0.00 0.00 0.00", "N 2.13 0.00 0.00", "N 0.00 0.00 -2.13", "N 0.00 0.00 2.13", "N 0.00 -2.13 0.00", "N 0.00 2.13 0.00", "N -2.13 0.00 0.00"]}, "Bader_charges_and_volumes_in_PBEsol": "Rh +0.79 e and 11.8 Å³; the perfect host's N -1.73 e and 10.8 Å³; the perfect host's Ti +1.73 e and 7.8 Å³", "elastic_dipole_eV": {"PBEsol": [3.2, 3.2, 3.2, 0.0, 0.0, 0.0], "r²SCAN": [3.3, 3.3, 3.3, 0.0, 0.0, 0.0], "RPBE": [3.5, 3.5, 3.5, 0.0, 0.0, 0.0]}, "relaxation_volume_Å3": {"PBEsol": 1.7, "r²SCAN": 1.8, "RPBE": 2.1}, "slopes_of_the_formation_energy": {"meV_per_%_of_biaxial_strain": {"(0 0 1)": {"PBEsol": -51, "r²SCAN": -51, "RPBE": -54}}, "meV_per_%_of_strain_under_uniaxial_stress": {"[1 0 0]": {"PBEsol": -21, "r²SCAN": -21, "RPBE": -22}}}, "agreement_of_the_methods": "Each of the defect's volumes and slopes has 3 methods. Of the 3 that aren't close to zero, they agree on every sign, and their range is a median 6% of the largest size.", "series_in_PBEsol": {"hydrostatic_pressure": {"volume_change_%": [-1.5, 0.0, 1.5], "pressure_GPa": [4.67, 0.0, -4.36], "defect": {"change_in_formation_energy_meV": [48, 0, -47], "mean_distance_from_Rh_to_its_6_nearest_N_Å": [2.117, 2.129, 2.14]}}, "biaxial_strain_on_(0 0 1)": {"strain_%": [-2.0, -1.0, 0.0, 1.0, 2.0], "stress_GPa": [-16.43, -7.69, 0.0, 6.76, 12.67], "volume_change_per_unit_strain": 1.6, "defect": {"change_in_formation_energy_meV": [55, 41, 0, -60, -140], "mean_distance_from_Rh_to_its_6_nearest_N_Å": [2.119, 2.119, 2.129, 2.144, 2.165]}}, "uniaxial_stress_along_[1 0 0]": {"strain_%": [-1.0, 0.0, 1.0], "stress_GPa": [-6.35, 0.0, 5.67], "volume_change_per_unit_strain": 0.67, "defect": {"change_in_formation_energy_meV": [15, 0, -29], "mean_distance_from_Rh_to_its_6_nearest_N_Å": [2.125, 2.129, 2.136]}}}, "run_times": ["PBEsol relaxation, in the DFT code (128 atoms): 41 s on 32 vCPUs (AMD EPYC).", "PBEsol relaxation and search for lower states of the perfect supercell, in the DFT code (128 atoms): 64 s on 32 vCPUs (AMD EPYC).", "PBEsol relaxation and search for lower states, in the DFT code (128 atoms): 169 s on 32 vCPUs (AMD EPYC).", "PBEsol relaxations and searches for lower states under strain of the perfect supercell, in the DFT code, 3 runs (128 atoms): 137 to 483 s each on 32 vCPUs (AMD EPYC).", "PBEsol relaxations and searches for lower states under strain, in the DFT code, 3 runs (128 atoms): 1,010 to 2,525 s each on 32 vCPUs (AMD EPYC 9755, Intel Xeon).", "r²SCAN relaxation and search for lower states of the perfect supercell, in the DFT code (128 atoms): 95 s on 32 vCPUs (AMD EPYC).", "r²SCAN relaxation and search for lower states, in the DFT code (128 atoms): 424 s on 32 vCPUs (Intel Xeon).", "RPBE relaxation and search for lower states of the perfect supercell, in the DFT code (128 atoms): 60 s on 32 vCPUs (AMD EPYC).", "RPBE relaxation and search for lower states, in the DFT code (128 atoms): 407 s on 32 vCPUs (Intel Xeon)."]}